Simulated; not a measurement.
{"formula": "MnPdCu4", "space_group": "C2/m", "property": "magnetic ground state among collinear orders", "method": {"name": "r²SCAN", "program": "dft", "known_error": "On metals of V to Ni other than oxides and halides in our tests, it told rightly whether a magnet has a net moment or is an antiferromagnet in 82 of 96, made strong magnets' net moments 14% too large on average, and gave moments to 13 of 22 that have no magnetic order. Its competing phases and elements may have used any of our builds. Put on one zero, their energies agreed within 0.13 meV per atom in nine of ten, but about one magnetic run in fifty ended in another state."}, "notes": ["The moments are spins alone, and a site's is that within a sphere whose radius is about 0.4 of its atom's shortest bond.", "A label such as Cu1 counts that element's sites, in the structure's order.", "Moments that are too large can reverse the polarisation's sign, as they do in iron.", "In our tests r²SCAN made most magnetic metals' net moments too large, a few by over half. A weak moment can be several times too large, and even a large one may not be real."], "caution": "Some of these results are doubtful; see the notes after them.", "values": {"magnetic_order": "ferromagnetic", "kind_of_order_is_decided_in_this_method": true, "net_moment_μB_per_formula_unit": 4.47, "magnetisation_T": 0.69, "site_moments_μB": {"Mn": 3.99, "Pd": 0.13, "Cu1": 0.08, "Cu2": 0.05}, "spin_polarisation_at_fermi_level_percent": -17, "list_of_orders": [{"order": "parallel spins", "energy_meV_per_magnetic_atom": 0}, {"order": "spins opposed in none of the Mn–Mn pairs at 3.64 Å, all at 4.57 Å and none at 5.25 Å", "energy_meV_per_magnetic_atom": 2.4}, {"order": "spins opposed in none of the Mn–Mn pairs at 3.64 Å, none at 4.57 Å and all at 5.25 Å", "energy_meV_per_magnetic_atom": 3.2}, {"order": "spins opposed in half of the Mn–Mn pairs at 3.64 Å, 1/4 at 4.57 Å and half at 5.25 Å", "energy_meV_per_magnetic_atom": 32}, {"order": "spins opposed in all of the Mn–Mn pairs at 3.64 Å, half at 4.57 Å and all at 5.25 Å", "energy_meV_per_magnetic_atom": 45}]}, "structure": {"cell": {"a": 8.373, "b": 3.652, "c": 5.239, "beta": 108.84}, "sites": [["Mn", "2a", 0, 0, 0], ["Pd", "2c", 0, 0, 0.5], ["Cu", "4i", 0.3291, 0, 0.1636], ["Cu", "4i", 0.3303, 0, 0.6669]], "relaxed_in": "r²SCAN", "starting_structure": "a calculated one from the Alexandria database"}, "ground_state": {"method": "r²SCAN", "program": "dft", "energy_above_hull_meV_per_atom": 77}, "notes_on_the_results": {"notes": ["By their coarse meshes of k-points, the list's energies can be several meV off.", "The polarisation is averaged over about 0.1 eV, and is negative since it favours the minority spin.", "This is the lowest state found from eight collinear starts. The list's distances and energies, per Mn, are from rougher runs with fewer k-points, on the structure relaxed from parallel spins. With the two compared states relaxed and with the full k-points, the best other state lies 10.3 meV per Mn higher. The list leaves out further states, from +37 up."]}}